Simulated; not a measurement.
{"material": "amorphous Ta₀.₇Sr₀.₃O₂.₀₅ on Ge", "family": "amorphous insulators on silicon, germanium and other cubic channels", "design": {"channel": "Ge", "host": "Ta", "guest": "Sr", "share": 0.3, "nitrogen": 0}, "what": "one periodic stack of amorphous Ta₀.₇Sr₀.₃O₂.₀₅ and Ge(001), with two interfaces", "formula": "Sr12Ta28Ge88O98", "method": "A stack is periodic, with two abrupt interfaces on Ge(001), and has no native oxide, interlayer, hydrogen or fixed charge. The insulator has just enough extra anions to take the electrons of the faces' cut bonds. The insulator was melted and quenched between the faces by the learned potential PET-MAD, with every mass set to 25 u, under restraints that keep the channel whole, its back bonds free of anions, the anions apart and the film unpolarised. Then r²SCAN relaxed it for up to about eight steps at one k-point, with the channel's inner planes held, and lined up the two sides by the potentials at their atoms. The insulator's edges are medians over 6 cells of the glass alone, which PET-MAD quenched and r²SCAN relaxed. They are from PBE0 with 1/ε∞ of exact exchange, in one snapshot of PET-MAD's zero-point and 300 K vibrations. The channel's edges are HSE06's at r²SCAN's lattice, with the valence edge raised as spin–orbit coupling raises r²SCAN's. The code is our DFT code, but for the channel's lattice and spin–orbit shift and the glass's ε∞, which are VASP's.", "check_against_measurements": {"summary": "This method failed its check, against internal photoemission from one group on 12 channels and photoemission from seven groups on silicon. Between channels, a change in the insulator's conduction edge over the channel's valence edge was 0.68 eV off (root mean square), where 0.5 was allowed and predicting no change gives 0.70. A change of insulator was 0.69 eV off for electrons, against 0.64, and 0.87 for holes, against 0.92. Without silica, both were about twice as far off as predicting no change. Against internal photoemission, the conduction edges of insulators other than silica lay 0.5 eV too low on silicon, on average, and 0.5 eV too high on germanium. Barriers for holes were 0.7 eV too high on average, and Al₂O₃'s and HfO₂'s on silicon 0.9 to 2.3 eV too high. Nine of the alloy channels weren't compared, SiGe among them. The channel's gap, which the barrier for electrons subtracts, is unchecked, as are the density, the permittivity and the bonds.", "properties": {}}, "caveats": ["The potential feels no long-range field, and it sets where the ions near the interface end up, and so the interface's dipole. Melting eight pairs again in r²SCAN moved their mean barriers by up to 0.7 eV, and the standard errors leave that out.", "A stack has a gap if r²SCAN gives it over 0.3 eV at its one k-point. The others are averaged in, and the mean is unsound if they are the majority.", "By our own rule, a cell is partly crystallised if its cations' strongest Bragg peak is over half a perfect crystal's. Glassy ones have 0.15 to 0.4 of it, and some lie between.", "The hybrid's gaps of these glasses can miss those of real films by about 2 eV either way. Silica's is 9.9 eV against a measured 8.9 (Afanas'ev and Stesmans, 2000)."], "this_stack": {"electron_barrier_ev": 2.074, "hole_barrier_ev": 3.437, "r2scan_gap_at_one_k_point_ev": 0.712}, "mean_of_all_stacks": {"electron_barrier_ev": 2.226, "hole_barrier_ev": 3.285, "percent_with_a_gap": 100.0}, "partly_crystallised": false, "strongest_bragg_peak_of_the_cations": 0.22, "mean_atom_of_the_channel_faces": {"bonds_to_insulator_anions": 2.125, "bonds_to_insulator_cations": 0.0, "bonds_along_the_face": 0.0, "share_with_under_four_bonds": 0.0}, "largest_force_left_ev_angstrom": 0.123, "quench_ps": 13.8, "structure_from_learned_potential": {"lattice_angstrom": [[11.361, 0.0, 0.0], [0.0, 11.361, 0.0], [0.0, 0.0, 34.859]], "sites_fractional": [["Ge", 0.9811, 0.9867, 0.397], ["Ge", 0.2851, 0.2677, 0.4149], ["Ge", 0.0241, 0.5033, 0.4078], ["Ge", 0.2166, 0.7245, 0.4114], ["Ge", 0.5201, 0.0095, 0.4138], ["Ge", 0.7126, 0.2383, 0.411], ["Ge", 0.4911, 0.4803, 0.4041], ["Ge", 0.7955, 0.7594, 0.4103], ["Ge", 0.1377, 0.3635, 0.3685], ["Ge", 0.3831, 0.1232, 0.3709], ["Ge", 0.1332, 0.8729, 0.3654], ["Ge", 0.369, 0.6246, 0.3696], ["Ge", 0.6206, 0.3686, 0.3626], ["Ge", 0.8615, 0.1363, 0.367], ["Ge", 0.6323, 0.8689, 0.3728], ["Ge", 0.8887, 0.6182, 0.3637], ["Ge", 0.0005, 0.2513, 0.3274], ["Ge", 0.2567, 0.0053, 0.3278], ["Ge", 0.0037, 0.7516, 0.3245], ["Ge", 0.2495, 0.4985, 0.3267], ["Ge", 0.4951, 0.2434, 0.3251], ["Ge", 0.7451, 0.9976, 0.3274], ["Ge", 0.5008, 0.7507, 0.3296], ["Ge", 0.7496, 0.5009, 0.3259], ["Ge", 0.125, 0.125, 0.2852], ["Ge", 0.375, 0.375, 0.2852], ["Ge", 0.125, 0.625, 0.2852], ["Ge", 0.375, 0.875, 0.2852], ["Ge", 0.625, 0.125, 0.2852], ["Ge", 0.875, 0.375, 0.2852], ["Ge", 0.625, 0.625, 0.2852], ["Ge", 0.875, 0.875, 0.2852], ["Ge", 0.0, 0.0, 0.2444], ["Ge", 0.25, 0.25, 0.2444], ["Ge", 0.0, 0.5, 0.2444], ["Ge", 0.25, 0.75, 0.2444], ["Ge", 0.5, 0.0, 0.2444], ["Ge", 0.75, 0.25, 0.2444], ["Ge", 0.5, 0.5, 0.2444], ["Ge", 0.75, 0.75, 0.2444], ["Ge", 0.125, 0.375, 0.2037], ["Ge", 0.375, 0.125, 0.2037], ["Ge", 0.125, 0.875, 0.2037], ["Ge", 0.375, 0.625, 0.2037], ["Ge", 0.625, 0.375, 0.2037], ["Ge", 0.875, 0.125, 0.2037], ["Ge", 0.625, 0.875, 0.2037], ["Ge", 0.875, 0.625, 0.2037], ["Ge", 0.0, 0.25, 0.163], ["Ge", 0.25, 0.0, 0.163], ["Ge", 0.0, 0.75, 0.163], ["Ge", 0.25, 0.5, 0.163], ["Ge", 0.5, 0.25, 0.163], ["Ge", 0.75, 0.0, 0.163], ["Ge", 0.5, 0.75, 0.163], ["Ge", 0.75, 0.5, 0.163], ["Ge", 0.125, 0.125, 0.1222], ["Ge", 0.375, 0.375, 0.1222], ["Ge", 0.125, 0.625, 0.1222], ["Ge", 0.375, 0.875, 0.1222], ["Ge", 0.625, 0.125, 0.1222], ["Ge", 0.875, 0.375, 0.1222], ["Ge", 0.625, 0.625, 0.1222], ["Ge", 0.875, 0.875, 0.1222], ["Ge", 0.0018, 0.9982, 0.0794], ["Ge", 0.2508, 0.2545, 0.0802], ["Ge", 0.005, 0.4949, 0.0797], ["Ge", 0.2462, 0.7586, 0.0797], ["Ge", 0.5004, 0.9956, 0.0816], ["Ge", 0.7471, 0.2587, 0.0813], ["Ge", 0.4995, 0.4963, 0.0805], ["Ge", 0.7506, 0.7508, 0.08], ["Ge", 0.1269, 0.3708, 0.0358], ["Ge", 0.3776, 0.1233, 0.0429], ["Ge", 0.1282, 0.883, 0.0333], ["Ge", 0.3699, 0.6232, 0.0432], ["Ge", 0.6222, 0.3742, 0.0364], ["Ge", 0.8755, 0.1347, 0.0436], ["Ge", 0.6184, 0.8703, 0.0391], ["Ge", 0.8769, 0.6217, 0.0407], ["Ge", 0.0042, 0.2312, 0.9953], ["Ge", 0.244, 0.0402, 0.9944], ["Ge", 0.0144, 0.7267, 0.9979], ["Ge", 0.2354, 0.5293, 0.9974], ["Ge", 0.5144, 0.2197, 0.9985], ["Ge", 0.7268, 0.0291, 0.0075], ["Ge", 0.5085, 0.7185, 0.9999], ["Ge", 0.7345, 0.5216, 0.9983], ["O", 0.4406, 0.7462, 0.9543], ["O", 0.3335, 0.5244, 0.9576], ["O", 0.5915, 0.7096, 0.784], ["O", 0.3217, 0.0483, 0.9497], ["O", 0.7243, 0.2224, 0.5909], ["O", 0.1491, 0.9113, 0.5898], ["O", 0.5142, 0.534, 0.8919], ["Sr", 0.5794, 0.5696, 0.6388], ["O", 0.6255, 0.4638, 0.8064], ["O", 0.4071, 0.4148, 0.6696], ["O", 0.8848, 0.8871, 0.4251], ["Ta", 0.4881, 0.7373, 0.8268], ["Sr", 0.6085, 0.0341, 0.5066], ["O", 0.2293, 0.8751, 0.6672], ["O", 0.8255, 0.973, 0.7331], ["O", 0.768, 0.5321, 0.5099], ["Sr", 0.0373, 0.6359, 0.756], ["O", 0.6788, 0.7693, 0.6201], ["O", 0.4651, 0.545, 0.7456], ["Ta", 0.3281, 0.502, 0.7773], ["O", 0.1222, 0.4564, 0.4499], ["Ta", 0.0635, 0.0361, 0.576], ["Ta", 0.7622, 0.83, 0.58], ["O", 0.719, 0.3282, 0.4539], ["O", 0.9536, 0.2362, 0.8606], ["O", 0.0181, 0.8192, 0.7922], ["Ta", 0.4288, 0.2471, 0.6724], ["O", 0.7848, 0.6791, 0.4551], ["Sr", 0.4955, 0.9319, 0.92], ["Ta", 0.7971, 0.4749, 0.8121], ["O", 0.2799, 0.1833, 0.6672], ["O", 0.2212, 0.8709, 0.7383], ["O", 0.1428, 0.1547, 0.9876], ["O", 0.8908, 0.4713, 0.4338], ["O", 0.1765, 0.1453, 0.5884], ["O", 0.7128, 0.794, 0.5291], ["Ta", 0.2858, 0.5145, 0.6901], ["Ta", 0.7493, 0.915, 0.8578], ["Sr", 0.0903, 0.2657, 0.645], ["Ta", 0.8546, 0.6872, 0.5145], ["Sr", 0.597, 0.2541, 0.7711], ["O", 0.6058, 0.2893, 0.6561], ["O", 0.0752, 0.6526, 0.419], ["O", 0.3994, 0.3704, 0.8048], ["O", 0.7748, 0.4944, 0.9495], ["Sr", 0.1868, 0.8231, 0.8358], ["O", 0.1349, 0.2617, 0.8097], ["Ta", 0.3479, 0.1996, 0.9142], ["Ta", 0.7371, 0.3414, 0.6837], ["O", 0.7999, 0.5864, 0.7717], ["Sr", 0.7153, 0.6564, 0.9084], ["O", 0.9993, 0.4497, 0.9087], ["O", 0.8846, 0.2575, 0.6716], ["O", 0.7138, 0.8918, 0.9169], ["O", 0.7622, 0.4732, 0.6564], ["O", 0.8119, 0.0557, 0.4898], ["Ta", 0.9217, 0.9453, 0.7789], ["Ta", 0.8892, 0.3709, 0.9344], ["Sr", 0.3605, 0.328, 0.505], ["O", 0.8327, 0.9805, 0.9744], ["O", 0.6737, 0.0675, 0.8486], ["O", 0.1538, 0.476, 0.6656], ["O", 0.0349, 0.9846, 0.9282], ["O", 0.2648, 0.414, 0.7362], ["O", 0.4631, 0.1652, 0.6215], ["Ta", 0.9493, 0.9837, 0.4824], ["O", 0.6496, 0.6607, 0.7041], ["Ta", 0.4951, 0.4133, 0.8495], ["O", 0.4405, 0.2627, 0.9561], ["O", 0.4162, 0.7603, 0.8809], ["O", 0.6231, 0.8065, 0.8558], ["Ta", 0.5611, 0.2599, 0.5886], ["O", 0.3971, 0.3818, 0.4303], ["Ta", 0.0983, 0.9246, 0.7029], ["O", 0.9613, 0.4266, 0.8014], ["O", 0.7861, 0.8849, 0.8065], ["Ta", 0.3243, 0.7869, 0.703], ["Ta", 0.6306, 0.5829, 0.7487], ["Sr", 0.3114, 0.0131, 0.6211], ["O", 0.5945, 0.5357, 0.4389], ["O", 0.6852, 0.9887, 0.5788], ["O", 0.8743, 0.7018, 0.5676], ["O", 0.0051, 0.6105, 0.5061], ["O", 0.4307, 0.1023, 0.8854], ["O", 0.0378, 0.0222, 0.745], ["Ta", 0.7464, 0.494, 0.4586], ["Ta", 0.044, 0.1106, 0.8904], ["O", 0.616, 0.1087, 0.9804], ["O", 0.1066, 0.0159, 0.8552], ["O", 0.2472, 0.6029, 0.8884], ["O", 0.2494, 0.5069, 0.5168], ["O", 0.2575, 0.6391, 0.7312], ["O", 0.7901, 0.2905, 0.8137], ["Ta", 0.3827, 0.6218, 0.9139], ["O", 0.0027, 0.7998, 0.7058], ["O", 0.9162, 0.3729, 0.9891], ["O", 0.6017, 0.2922, 0.8547], ["O", 0.1957, 0.5585, 0.8023], ["O", 0.4272, 0.5796, 0.8242], ["O", 0.8583, 0.0554, 0.8866], ["O", 0.0376, 0.0468, 0.4403], ["O", 0.7443, 0.1918, 0.7231], ["O", 0.6201, 0.1271, 0.4303], ["O", 0.4836, 0.9545, 0.4575], ["Ta", 0.8012, 0.0832, 0.6087], ["O", 0.0217, 0.0553, 0.6745], ["O", 0.9353, 0.8269, 0.4983], ["O", 0.8954, 0.9391, 0.5904], ["O", 0.7778, 0.0457, 0.6592], ["O", 0.4746, 0.1982, 0.7189], ["O", 0.933, 0.7634, 0.9547], ["O", 0.9506, 0.1502, 0.6009], ["O", 0.0461, 0.0407, 0.5216], ["Sr", 0.1529, 0.4215, 0.8612], ["O", 0.5118, 0.2076, 0.5407], ["Ta", 0.9838, 0.2543, 0.7983], ["Ta", 0.1536, 0.5792, 0.4836], ["Sr", 0.677, 0.8697, 0.6911], ["O", 0.804, 0.5436, 0.8579], ["O", 0.9144, 0.0893, 0.8059], ["O", 0.3583, 0.6546, 0.6667], ["Ta", 0.7722, 0.1998, 0.8611], ["O", 0.6311, 0.635, 0.9818], ["O", 0.7649, 0.2859, 0.9061], ["O", 0.9701, 0.2174, 0.9431], ["O", 0.2587, 0.2161, 0.4596], ["O", 0.8849, 0.8288, 0.8779], ["O", 0.1284, 0.6338, 0.9803], ["O", 0.2485, 0.7057, 0.4616], ["O", 0.5288, 0.4151, 0.5886], ["O", 0.3733, 0.3429, 0.8816], ["O", 0.6758, 0.4197, 0.7295], ["Ta", 0.8876, 0.9053, 0.9297], ["O", 0.4652, 0.8589, 0.7028], ["Ta", 0.892, 0.1238, 0.7097], ["O", 0.1816, 0.2061, 0.9012], ["O", 0.9687, 0.2349, 0.7439], ["O", 0.3793, 0.8295, 0.806]]}, "structure_after_r2scan": {"lattice_angstrom": [[11.361, 0.0, 0.0], [0.0, 11.361, 0.0], [0.0, 0.0, 34.859]], "sites_fractional": [["Ge", 0.9821, 0.9881, 0.3969], ["Ge", 0.2851, 0.2667, 0.4127], ["Ge", 0.0234, 0.5036, 0.4053], ["Ge", 0.2194, 0.7256, 0.4095], ["Ge", 0.5201, 0.0078, 0.4117], ["Ge", 0.7112, 0.2367, 0.4092], ["Ge", 0.4897, 0.48, 0.4022], ["Ge", 0.7964, 0.7594, 0.409], ["Ge", 0.1376, 0.3638, 0.3684], ["Ge", 0.3837, 0.1224, 0.3703], ["Ge", 0.1329, 0.8756, 0.3653], ["Ge", 0.3693, 0.6253, 0.3686], ["Ge", 0.6211, 0.3695, 0.3617], ["Ge", 0.8632, 0.1352, 0.3667], ["Ge", 0.633, 0.8679, 0.3725], ["Ge", 0.8911, 0.6201, 0.3633], ["Ge", 0.0013, 0.2514, 0.3267], ["Ge", 0.2567, 0.006, 0.3266], ["Ge", 0.0044, 0.7531, 0.324], ["Ge", 0.2493, 0.4979, 0.3261], ["Ge", 0.4953, 0.2429, 0.3243], ["Ge", 0.7456, 0.9972, 0.327], ["Ge", 0.5017, 0.7511, 0.3284], ["Ge", 0.7514, 0.5028, 0.3253], ["Ge", 0.125, 0.125, 0.2852], ["Ge", 0.375, 0.375, 0.2852], ["Ge", 0.125, 0.625, 0.2852], ["Ge", 0.375, 0.875, 0.2852], ["Ge", 0.625, 0.125, 0.2852], ["Ge", 0.875, 0.375, 0.2852], ["Ge", 0.625, 0.625, 0.2852], ["Ge", 0.875, 0.875, 0.2852], ["Ge", 0.0, 0.0, 0.2444], ["Ge", 0.25, 0.25, 0.2444], ["Ge", 0.0, 0.5, 0.2444], ["Ge", 0.25, 0.75, 0.2444], ["Ge", 0.5, 0.0, 0.2444], ["Ge", 0.75, 0.25, 0.2444], ["Ge", 0.5, 0.5, 0.2444], ["Ge", 0.75, 0.75, 0.2444], ["Ge", 0.125, 0.375, 0.2037], ["Ge", 0.375, 0.125, 0.2037], ["Ge", 0.125, 0.875, 0.2037], ["Ge", 0.375, 0.625, 0.2037], ["Ge", 0.625, 0.375, 0.2037], ["Ge", 0.875, 0.125, 0.2037], ["Ge", 0.625, 0.875, 0.2037], ["Ge", 0.875, 0.625, 0.2037], ["Ge", 0.0, 0.25, 0.163], ["Ge", 0.25, 0.0, 0.163], ["Ge", 0.0, 0.75, 0.163], ["Ge", 0.25, 0.5, 0.163], ["Ge", 0.5, 0.25, 0.163], ["Ge", 0.75, 0.0, 0.163], ["Ge", 0.5, 0.75, 0.163], ["Ge", 0.75, 0.5, 0.163], ["Ge", 0.125, 0.125, 0.1222], ["Ge", 0.375, 0.375, 0.1222], ["Ge", 0.125, 0.625, 0.1222], ["Ge", 0.375, 0.875, 0.1222], ["Ge", 0.625, 0.125, 0.1222], ["Ge", 0.875, 0.375, 0.1222], ["Ge", 0.625, 0.625, 0.1222], ["Ge", 0.875, 0.875, 0.1222], ["Ge", 0.0012, 0.9972, 0.0802], ["Ge", 0.2508, 0.2538, 0.0811], ["Ge", 0.0038, 0.4948, 0.0806], ["Ge", 0.2457, 0.7584, 0.0807], ["Ge", 0.4999, 0.9951, 0.0824], ["Ge", 0.7479, 0.2572, 0.0821], ["Ge", 0.4996, 0.4957, 0.0815], ["Ge", 0.7492, 0.7505, 0.0807], ["Ge", 0.1254, 0.3698, 0.0372], ["Ge", 0.3759, 0.1215, 0.044], ["Ge", 0.1257, 0.8796, 0.0341], ["Ge", 0.3685, 0.6223, 0.0447], ["Ge", 0.6205, 0.3718, 0.0378], ["Ge", 0.8754, 0.1325, 0.0445], ["Ge", 0.6153, 0.8689, 0.0395], ["Ge", 0.8738, 0.6191, 0.0419], ["Ge", 0.005, 0.2313, 0.9986], ["Ge", 0.2419, 0.0361, 0.997], ["Ge", 0.0126, 0.7217, 0.0006], ["Ge", 0.2329, 0.5273, 0.0007], ["Ge", 0.5113, 0.2196, 0.0007], ["Ge", 0.7238, 0.0286, 0.0099], ["Ge", 0.5061, 0.7152, 0.0014], ["Ge", 0.7315, 0.5173, 0.001], ["O", 0.4369, 0.7372, 0.9553], ["O", 0.3267, 0.5164, 0.9597], ["O", 0.5852, 0.6944, 0.7879], ["O", 0.3177, 0.0402, 0.9517], ["O", 0.7164, 0.2096, 0.591], ["O", 0.1363, 0.9042, 0.5913], ["O", 0.5066, 0.5283, 0.8942], ["Sr", 0.5757, 0.5562, 0.6418], ["O", 0.6167, 0.4491, 0.8087], ["O", 0.4057, 0.3998, 0.6737], ["O", 0.885, 0.8869, 0.4242], ["Ta", 0.4773, 0.7259, 0.8293], ["Sr", 0.6025, 0.0269, 0.5055], ["O", 0.2194, 0.8596, 0.6683], ["O", 0.8184, 0.9612, 0.7362], ["O", 0.7692, 0.5284, 0.508], ["Sr", 0.0291, 0.6219, 0.7593], ["O", 0.6728, 0.7514, 0.62], ["O", 0.4554, 0.5353, 0.7489], ["Ta", 0.3207, 0.4859, 0.7803], ["O", 0.1195, 0.4553, 0.4486], ["Ta", 0.0517, 0.0285, 0.5765], ["Ta", 0.7536, 0.8164, 0.5798], ["O", 0.7194, 0.3258, 0.4521], ["O", 0.9453, 0.225, 0.8639], ["O", 0.0123, 0.8075, 0.7961], ["Ta", 0.4258, 0.2317, 0.6738], ["O", 0.7842, 0.6785, 0.454], ["Sr", 0.4867, 0.9214, 0.9198], ["Ta", 0.7871, 0.4612, 0.8153], ["O", 0.2752, 0.1719, 0.6683], ["O", 0.2142, 0.8574, 0.7394], ["O", 0.1427, 0.1512, 0.9902], ["O", 0.8886, 0.4708, 0.4313], ["O", 0.1658, 0.1365, 0.5897], ["O", 0.705, 0.7844, 0.529], ["Ta", 0.2796, 0.4982, 0.6925], ["Ta", 0.7401, 0.9056, 0.8614], ["Sr", 0.0827, 0.2536, 0.6465], ["Ta", 0.8531, 0.683, 0.513], ["Sr", 0.5843, 0.236, 0.7743], ["O", 0.6022, 0.2746, 0.6576], ["O", 0.0795, 0.6517, 0.4182], ["O", 0.3937, 0.356, 0.8077], ["O", 0.7679, 0.487, 0.9522], ["Sr", 0.1804, 0.8091, 0.8414], ["O", 0.1286, 0.2518, 0.8141], ["Ta", 0.3419, 0.1898, 0.9171], ["Ta", 0.7293, 0.3258, 0.6874], ["O", 0.7916, 0.5703, 0.774], ["Sr", 0.7102, 0.6483, 0.9116], ["O", 0.9903, 0.4426, 0.9116], ["O", 0.88, 0.2448, 0.6761], ["O", 0.7051, 0.8816, 0.9192], ["O", 0.7587, 0.4597, 0.662], ["O", 0.804, 0.0567, 0.4886], ["Ta", 0.9141, 0.9319, 0.7825], ["Ta", 0.8822, 0.3629, 0.9378], ["Sr", 0.3578, 0.3285, 0.502], ["O", 0.8238, 0.9756, 0.9756], ["O", 0.6659, 0.0585, 0.852], ["O", 0.1507, 0.4567, 0.6669], ["O", 0.0288, 0.9769, 0.932], ["O", 0.259, 0.399, 0.7388], ["O", 0.4577, 0.1517, 0.6223], ["Ta", 0.9414, 0.9846, 0.4816], ["O", 0.6421, 0.6486, 0.7076], ["Ta", 0.4869, 0.4034, 0.8529], ["O", 0.4347, 0.2567, 0.9581], ["O", 0.3989, 0.7527, 0.8821], ["O", 0.6082, 0.802, 0.8585], ["Ta", 0.5539, 0.2483, 0.5892], ["O", 0.3955, 0.3818, 0.4282], ["Ta", 0.0895, 0.9087, 0.7052], ["O", 0.9526, 0.4149, 0.8049], ["O", 0.7778, 0.8735, 0.8099], ["Ta", 0.3161, 0.7721, 0.7035], ["Ta", 0.6225, 0.5693, 0.752], ["Sr", 0.2995, 0.0027, 0.6217], ["O", 0.5945, 0.534, 0.437], ["O", 0.6742, 0.9748, 0.5807], ["O", 0.8715, 0.696, 0.5665], ["O", 0.0054, 0.6143, 0.504], ["O", 0.4235, 0.096, 0.8869], ["O", 0.0297, 0.0066, 0.7476], ["Ta", 0.7459, 0.4911, 0.4566], ["Ta", 0.0379, 0.1022, 0.8942], ["O", 0.6157, 0.1118, 0.9832], ["O", 0.1019, 0.0056, 0.8598], ["O", 0.2363, 0.5952, 0.8913], ["O", 0.2493, 0.5091, 0.5134], ["O", 0.2464, 0.6256, 0.732], ["O", 0.7822, 0.2774, 0.8172], ["Ta", 0.3735, 0.6132, 0.9163], ["O", 0.9934, 0.7846, 0.7085], ["O", 0.9073, 0.3681, 0.9923], ["O", 0.5961, 0.2846, 0.8597], ["O", 0.1884, 0.5451, 0.8046], ["O", 0.4181, 0.5666, 0.8273], ["O", 0.8515, 0.0453, 0.8896], ["O", 0.0342, 0.0477, 0.4408], ["O", 0.7404, 0.1814, 0.7274], ["O", 0.6183, 0.1262, 0.4278], ["O", 0.4817, 0.9541, 0.4555], ["Ta", 0.7899, 0.0694, 0.6102], ["O", 0.0132, 0.0418, 0.6777], ["O", 0.9243, 0.8289, 0.4982], ["O", 0.8851, 0.9297, 0.5902], ["O", 0.7661, 0.034, 0.6607], ["O", 0.4723, 0.1771, 0.7195], ["O", 0.9278, 0.7561, 0.9577], ["O", 0.9411, 0.1372, 0.6039], ["O", 0.037, 0.0373, 0.5222], ["Sr", 0.1448, 0.4129, 0.8654], ["O", 0.5043, 0.2016, 0.5409], ["Ta", 0.9781, 0.243, 0.8025], ["Ta", 0.1532, 0.5813, 0.4803], ["Sr", 0.6712, 0.8574, 0.6935], ["O", 0.7922, 0.5321, 0.8608], ["O", 0.9115, 0.0761, 0.8091], ["O", 0.3529, 0.638, 0.6686], ["Ta", 0.7632, 0.1908, 0.8654], ["O", 0.628, 0.63, 0.9841], ["O", 0.7586, 0.2725, 0.9113], ["O", 0.9671, 0.2115, 0.9468], ["O", 0.2587, 0.2139, 0.4574], ["O", 0.8761, 0.8189, 0.8811], ["O", 0.1251, 0.6284, 0.9825], ["O", 0.2531, 0.707, 0.4593], ["O", 0.5229, 0.4033, 0.5916], ["O", 0.3645, 0.3369, 0.8846], ["O", 0.6612, 0.4046, 0.7323], ["Ta", 0.8819, 0.8971, 0.9326], ["O", 0.4567, 0.8446, 0.7032], ["Ta", 0.8889, 0.1125, 0.714], ["O", 0.1753, 0.1987, 0.9043], ["O", 0.9671, 0.2216, 0.748], ["O", 0.3691, 0.814, 0.8068]]}, "definitions": "The barrier for holes is the channel's valence edge less the insulator's, and that for electrons is the insulator's conduction edge less the channel's. By our own rule, the glass's valence edge passes over one filled level for every 20 anions, which in oxides usually puts it 0.2 to 0.7 eV under the highest, and with nitrogen can put it further. Its conduction edge passes over up to as many empty levels that are spread over fewer than ten atoms.", "run_times": ["r²SCAN and HSE06 on the channel's crystal in our DFT code (8 atoms): 44 s on 16 vCPUs (Intel Xeon).", "melt, quench and vibrations of the glass with PET-MAD, 6 runs (97 atoms): 880 to 2,720 s each on 4 vCPUs (AMD EPYC, Intel Xeon).", "r²SCAN relaxation of the glass in our DFT code, 6 runs (97 atoms): 278 to 784 s each on 16 vCPUs (AMD EPYC, Intel Xeon).", "levels of the glass in our DFT code, once with HSE06 and twice with dielectric-dependent PBE0, 6 runs (97 atoms): 227 to 385 s each on 16 vCPUs (AMD EPYC, Intel Xeon).", "melt and quench of the insulator on the channel with PET-MAD, 10 runs (226 atoms): 531 to 2,724 s each on 16 vCPUs (AMD EPYC, Intel Xeon).", "r²SCAN relaxation of the stack in our DFT code, 10 runs (226 atoms): 193 to 867 s each on 16 vCPUs (AMD EPYC, Intel Xeon)."]}